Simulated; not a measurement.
{"step": "the O vacancy + H₂ → 2 H on its cations", "site": "a vacancy of O", "place": "6.3 Å into the amorphous InGa₃Zn₂O₈ from interface 1, amorphous InGa₃Zn₂O₈ under amorphous HfO₂", "stack": "amorphous HfO₂ on amorphous InGa₃Zn₂O₈", "series": ["the reactions of one O vacancy (at O65, a vacancy of O) in a stack of amorphous HfO₂ on amorphous InGa₃Zn₂O₈, by the reagent", "the step the O vacancy + H₂ → 2 H on its cations, at the O vacancy of amorphous InGa₃Zn₂O₈ in a stack of amorphous HfO₂ on amorphous InGa₃Zn₂O₈, by its depth at interface 1, amorphous InGa₃Zn₂O₈ under amorphous HfO₂", "the O vacancy + H₂ → 2 H on its cations, at the vacancy that O65 leaves in a stack of amorphous HfO₂ on amorphous InGa₃Zn₂O₈, and in stacks made from the same glass, by the channel's share of In among In and Ga"], "model": "The clean cell has 260 atoms and is 11.0 × 11.0 Å in the plane. It repeats 14 Å of amorphous InGa₃Zn₂O₈ and 12 Å of amorphous HfO₂, with no vacuum. The periodic stack has 14 Å of amorphous InGa₃Zn₂O₈ and 12 Å of amorphous HfO₂, with two abrupt interfaces and no hydrogen. Both glasses were melted and quenched together, with walls to keep their cations from mixing, on the learned potential NEP89, and then annealed on the learned potential PET-MAD, while a restraint kept the layers from polarising along the normal. This one was chosen from 8 that r²SCAN relaxed, by their energies, gaps, built-in fields and odd coordinations. It was quenched as InGaZnO₄, and Ga then replaced half of the In, evenly in depth and on the sites with fewer neighbours. r²SCAN aged it by keeping whichever of 601 local disturbances lowered it, and relaxed its atoms and its period at a fixed area. The glass rearranged on that replacement, with atoms moving by up to 2.3 Å, so a site may have other neighbours than in the InGaZnO₄ stack. It is one model of many possible local structures.", "method": "Plane-wave PAW DFT in our DFT code, with waves that fade out about a cutoff of 510 eV and end at 561, the one k-point (¼, ¼, ¼) and 0.01 eV of Gaussian smearing. A model of springs sketched routes for this step, with its possible partners and the sides from which they meet. A learned potential followed those, and proposed 2 routes. The meta-GGA r²SCAN took a single point at each one's top, and relaxed the ends of each, with all atoms free in a fixed lattice. It ran a climbing-image nudged elastic band of five inner images on 1 of them. The screened hybrid HSE06 then relaxed that route's ends and band again. The values in the double range-separated hybrid HISS are single points on HSE06's structures. The values in r²SCAN+rVV10 and the GGA RPBE are single points on r²SCAN's structures. The periodic images of each stage's fitted dipole are removed by this study's own model of layered dielectrics. Every functional's start, top and end were solved with a search for lower electronic states. This is one step at one site of one model, and another mechanism can be lower. The energies have no vibrations, tunnelling or temperature.", "known_errors": "Against 10 measured activation energies of H₂'s reaction with dangling bonds and of the H's loss, with zero-point terms, HSE06 was 0.35 eV off on average (16% of their size). That missed our marks, but beat predicting no change between like cases. The others' mean misses were: HISS 0.36 eV (17%), r²SCAN 0.39 eV (18%). At the Si and Ge of a channel, its barriers counted from H₂ in the gas were on average 0.33 eV too low (21%), and its energies to free an H atom 0.48 eV too high (18%). Some of the measured barriers count from H₂ dissolved in the oxide, which could move that first error by 0.1 eV (6%) either way. Those are all in Si, SiGe, SiC or SiO₂, and no other material's, passivant's or step's energy was checked. In 162 cases drawn at random, a wider search from another seed found a top over 0.1 eV lower in r²SCAN for 11, by up to 1.05 eV (65% of its barrier). In 124 cases, VASP's r²SCAN barrier on the same structures differed by 0.01 eV on average (0.9%). A site alone was relaxed once from the clean stack's structure, with no search for lower forms. ", "notes": ["In HSE06 and r²SCAN the program warned that an end may lie above its minimum, which would make the barrier from it too low.", "In HSE06 the path dips at least 0.08 eV under its start on that side of the top, so the barrier from that dip is higher.", "The two paths differ in whether Ga19–O121 and Zn52–O124 change, so some of the functionals' spread may come from that."], "conventions": "The reaction energy is the end's less the start's. Each is this route's own local minimum, with the reactants or the products side by side, and their lowest form can lie well under it. Atoms keep their numbers in the clean stack, but for added ones and the site's own H, which follow those, and z runs across the layers. Each near atom is given in one periodic image, so a bond may cross the cell's edge. An IAO charge is an atom's charge in our DFT code's intrinsic atomic orbitals.", "bonds_in_HSE06": {"broken": ["Ga9–Ga17", "Zn47–O122", "Zn59–O121", "H261–H262"], "formed": ["Ga9–H262", "Ga14–O115", "Ga17–H261", "Ga30–O83", "Zn47–O121", "Zn52–O124", "Zn59–H261"]}, "barrier_eV": {"HSE06": 0.71, "HISS": 0.89, "r²SCAN": 0.59, "r²SCAN+rVV10": 0.59}, "reverse_barrier_eV": {"HSE06": 1.29, "HISS": 1.65, "r²SCAN": 1.14, "r²SCAN+rVV10": 1.12}, "reaction_energy_eV": {"HSE06": -0.57, "HISS": -0.76, "r²SCAN": -0.55, "r²SCAN+rVV10": -0.53}, "paths": {"HSE06": {"distance_along_it_angstrom": [0.0, 1.6, 2.56, 4.41, 6.14, 8.39, 11.2], "uncorrected_energy_eV": [0.0, 0.03, -0.08, 0.69, 0.42, 0.34, -0.6], "lengths_angstrom": {"Ga9–Ga17": [2.52, 2.49, 2.5, 2.74, 3.08, 3.19, 3.23], "Ga9–H262": [2.47, 2.61, 2.6, 1.96, 1.76, 1.58, 1.55], "Ga14–O115": [2.65, 3.17, 3.16, 3.18, 2.52, 2.27, 2.07], "Ga17–H261": [3.37, 2.65, 3.19, 2.76, 3.27, 1.89, 1.56], "In25–H261": [2.2, 2.24, 2.17, 1.83, 1.74, 1.95, 3.9], "Ga30–O83": [2.83, 2.87, 2.86, 2.9, 2.86, 2.66, 2.24], "Zn47–O121": [3.33, 3.15, 3.18, 3.27, 2.28, 2.02, 1.92], "Zn47–O122": [2.08, 2.08, 2.08, 2.11, 2.23, 2.4, 2.68], "Zn52–O124": [2.5, 3.01, 3.01, 3.05, 2.57, 2.45, 2.18], "Zn59–O121": [2.25, 2.58, 2.55, 2.5, 3.31, 3.48, 3.61], "Zn59–H261": [4.89, 4.69, 4.85, 3.9, 4.0, 3.65, 1.93], "H261–H262": [0.76, 0.75, 0.77, 1.04, 1.93, 1.99, 2.26]}}, "r²SCAN": {"distance_along_it_angstrom": [0.0, 0.83, 2.87, 4.42, 6.23, 8.3, 10.68], "uncorrected_energy_eV": [0.0, -0.03, 0.57, 0.28, 0.36, 0.06, -0.57], "lengths_angstrom": {"Ga9–Ga17": [2.51, 2.49, 2.74, 3.06, 3.14, 3.23, 3.21], "Ga9–H262": [2.46, 2.5, 1.95, 1.74, 1.7, 1.53, 1.54], "Ga14–O115": [2.51, 2.98, 3.15, 2.45, 2.23, 2.14, 2.07], "Ga17–H261": [3.36, 3.29, 2.74, 3.26, 2.93, 1.6, 1.56], "Ga19–O121": [2.28, 2.78, 2.91, 2.25, 2.94, 2.76, 3.02], "In25–H261": [2.2, 2.18, 1.82, 1.75, 1.73, 2.48, 3.92], "Ga30–O83": [2.78, 2.82, 2.86, 2.8, 2.81, 2.37, 2.23], "Zn47–O121": [3.33, 3.38, 3.28, 3.22, 1.98, 2.05, 1.92], "Zn47–O122": [2.08, 2.07, 2.1, 2.14, 2.55, 2.26, 2.67], "Zn59–O121": [2.24, 2.25, 2.46, 2.5, 3.67, 3.28, 3.6], "Zn59–H261": [4.87, 4.84, 3.85, 3.87, 3.82, 3.17, 1.89], "H261–H262": [0.76, 0.77, 1.07, 1.95, 1.85, 2.09, 2.28]}}}, "hydrogen's_vibrations_in_r²SCAN": {"moving_atoms_with_all_others_held": ["H261", "H262"], "harmonic_modes_per_cm": {"start": [372, 503, 620, 786, 1028, 3987], "top": ["389i", 448, 614, 907, 1206, 1629], "end": [572, 647, 693, 1024, 1887, 1979]}, "zero_point_energy_to_add_eV": {"barrier": {"H": -0.155, "D": -0.109}, "reverse_barrier": {"H": -0.124, "D": -0.088}, "reaction_energy": {"H": -0.031, "D": -0.022}}}, "electrons_in_HSE06": {"gap of amorphous InGa₃Zn₂O₈, eV": 2.86, "start": {"iao_charges": {"H261": 0.07, "H262": 0.0, "Ga17": 0.67, "Ga9": 0.74, "In25": 1.2}, "localised orbitals over the valence edge of amorphous InGa₃Zn₂O₈": [{"eV": 0.91, "spin": "both", "filling": 1.0, "largest_shares": {"Ga17": 0.23, "Ga9": 0.18, "O250": 0.11, "O121": 0.07}}]}, "top": {"iao_charges": {"H261": -0.19, "H262": 0.03, "Ga17": 0.82, "Ga9": 0.9, "In25": 1.06}, "localised orbitals over the valence edge of amorphous InGa₃Zn₂O₈": [{"eV": 0.98, "spin": "both", "filling": 1.0, "largest_shares": {"H261": 0.22, "H262": 0.11, "Ga17": 0.1, "O245": 0.07}}]}, "end": {"iao_charges": {"H261": -0.22, "H262": -0.14, "Ga17": 0.88, "Ga9": 0.83, "In25": 1.23}}}, "ends_in_HSE06": {"start": [{"atom": "H261", "bonds_angstrom": {"H262": 0.763}}, {"atom": "H262", "bonds_angstrom": {"H261": 0.763}}, {"atom": "Ga17", "bonds_angstrom": {"O121": 1.862, "O236": 1.894, "O122": 1.914, "Ga9": 2.516}, "bond_angles_degrees": [91.7, 93.2, 97.2, 107.3, 110.7, 153.3]}, {"atom": "Ga9", "bonds_angstrom": {"O132": 1.848, "O250": 1.897, "O83": 1.929, "Ga17": 2.516}, "bond_angles_degrees": [85.9, 92.4, 106.2, 109.5, 121.3, 138.1]}, {"atom": "In25", "bonds_angstrom": {"O245": 2.028, "O66": 2.059, "O69": 2.11, "O240": 2.123, "O220": 2.499}}], "end": [{"atom": "H261", "bonds_angstrom": {"Ga17": 1.564, "Zn59": 1.933}, "bond_angles_degrees": [123.9]}, {"atom": "H262", "bonds_angstrom": {"Ga9": 1.548}}, {"atom": "Ga17", "bonds_angstrom": {"H261": 1.564, "O121": 1.798, "O236": 1.818, "O122": 1.861}, "bond_angles_degrees": [92.5, 101.8, 102.5, 105.1, 111.3, 139.7]}, {"atom": "Ga9", "bonds_angstrom": {"H262": 1.548, "O132": 1.831, "O250": 1.88, "O83": 1.94}, "bond_angles_degrees": [96.7, 99.5, 104.5, 113.8, 120.6, 121.6]}, {"atom": "In25", "bonds_angstrom": {"O245": 2.018, "O66": 2.043, "O240": 2.111, "O69": 2.123, "O220": 2.498}}]}, "near_atoms_in_HSE06_angstrom": {"start": {"H262": [-0.7, 0.33, -0.57], "H261": [-1.46, 0.32, -0.59], "Ga17": [1.61, -0.9, 0.06], "Ga9": [-0.43, -0.93, 1.54], "O132": [-0.86, 0.52, 2.6], "O118": [-1.33, -1.96, -1.63], "In25": [-1.13, 2.15, -1.76], "O236": [2.78, -0.1, -1.2], "Zn48": [-1.08, 2.36, 1.72], "O83": [-2.26, -1.51, 1.44], "O116": [-3.33, 0.09, -0.62], "O122": [1.65, -2.57, -0.88], "O250": [0.56, -2.12, 2.64], "O121": [2.88, -0.87, 1.42], "O80": [0.9, 2.63, 1.89], "Zn56": [-2.88, -1.84, -0.43], "O245": [0.87, 1.86, -1.98], "Zn59": [2.58, 1.28, 1.99], "Ga16": [-0.16, -3.21, -1.07], "O66": [-1.86, 2.71, 0.08], "O240": [-1.81, 0.72, -3.18], "Zn54": [1.11, 0.8, -3.49], "O104": [1.96, 0.48, 3.59], "O188": [3.41, 2.08, 0.36], "O260": [-0.77, -3.84, 0.52], "Ga14": [4.31, 0.69, -0.41], "Ga30": [-4.11, 0.58, 0.97], "Zn58": [-2.32, 0.18, 3.8], "Ga5": [-0.02, -3.86, 2.29], "Zn47": [2.75, -3.97, 0.21], "O69": [-1.03, 4.05, -2.67], "Ga4": [-3.53, 3.37, -0.37], "O220": [-3.52, 2.76, -2.14], "O115": [-4.75, 2.28, 0.45], "O124": [5.02, 0.69, -2.2], "Zn52": [4.64, 2.71, -3.62]}, "top, those over 0.1 Å from the start": {"H262": [0.0, 0.0, 0.0], "H261": [-0.49, 0.83, -0.41], "Ga17": [1.57, -0.99, -0.14], "Ga9": [-0.56, -1.01, 1.59], "O132": [-0.95, 0.49, 2.55], "In25": [-1.06, 2.05, -1.64], "O236": [2.49, 0.02, -1.42], "O83": [-2.3, -1.62, 1.43], "O116": [-3.18, 0.22, -0.54], "O122": [1.57, -2.66, -0.94], "O250": [0.63, -2.18, 2.39], "O121": [3.05, -0.86, 0.96], "O245": [0.95, 2.37, -2.27], "Ga16": [-0.23, -3.37, -1.2], "O66": [-1.77, 3.15, 0.12], "Zn54": [1.17, 0.93, -3.5], "O104": [1.82, 0.33, 3.4], "O188": [3.47, 1.97, 0.36], "O260": [-0.78, -4.02, 0.41], "Ga14": [4.11, 0.35, -0.26], "Ga5": [-0.08, -3.96, 2.18], "O69": [-1.12, 3.96, -2.67], "Ga4": [-3.57, 3.47, -0.41], "O115": [-4.6, 2.38, 0.61], "O124": [5.01, 0.44, -1.96], "Zn52": [4.62, 2.89, -3.73]}, "end, those over 0.1 Å from the start": {"H262": [-0.51, -0.64, 0.03], "H261": [1.41, 0.34, 0.74], "Ga17": [1.99, -0.8, -0.16], "Ga9": [-0.75, -0.87, 1.54], "O132": [-0.92, 0.55, 2.69], "O118": [-1.48, -2.02, -1.73], "In25": [-1.11, 2.02, -1.71], "O236": [3.13, 0.11, -1.25], "O83": [-2.62, -1.36, 1.51], "O116": [-3.44, 0.0, -0.66], "O122": [1.41, -2.16, -1.28], "O250": [0.54, -1.97, 2.35], "O121": [3.04, -1.92, 0.79], "O80": [0.85, 2.72, 1.93], "Zn56": [-2.95, -1.88, -0.49], "O245": [0.86, 1.63, -1.84], "Zn59": [2.48, 1.48, 1.86], "Ga16": [-0.2, -3.14, -1.14], "O66": [-1.94, 2.42, 0.12], "O104": [1.96, 0.42, 3.37], "O188": [3.46, 2.19, 0.31], "O260": [-0.84, -3.72, 0.5], "Ga14": [4.65, 0.95, -0.42], "Ga30": [-4.02, 0.34, 1.07], "Zn58": [-2.39, 0.24, 3.89], "Ga5": [-0.01, -3.77, 2.22], "Zn47": [2.85, -3.77, 0.31], "O69": [-1.01, 3.94, -2.62], "Ga4": [-3.55, 3.23, -0.34], "O115": [-4.84, 2.11, 0.4], "O124": [5.15, 0.93, -2.33]}}, "run_times": ["r²SCAN relaxation in our DFT code (260 atoms): 227 s on 16 vCPUs (AMD EPYC).", "r²SCAN single point with a search for lower states in our DFT code, 5 runs (259 to 261 atoms): 201 to 292 s each on 32 vCPUs (AMD EPYC).", "sketches of the reaction's routes from a model of springs: 6 s on 2 vCPUs (AMD EPYC).", "searches for saddles and their ends with a learned potential, and not DFT (261 atoms): 92 s on one shared H100.", "r²SCAN single point in our DFT code, 2 runs (261 atoms): 107 to 134 s each on 16 vCPUs (AMD EPYC).", "r²SCAN relaxation of a reaction's end in our DFT code, 5 runs (259 to 261 atoms): 185 to 395 s each on 16 vCPUs (AMD EPYC).", "r²SCAN elastic band in our DFT code (261 atoms): 1,824 s on 32 vCPUs (AMD EPYC).", "HSE06 relaxation in our DFT code (260 atoms): 405 s on 32 vCPUs (AMD EPYC).", "HSE06 single point with a search for lower states in our DFT code (260 atoms): 1,134 s on 32 vCPUs (AMD EPYC).", "HSE06 relaxation of a reaction's end in our DFT code, 3 runs (259 to 261 atoms): 24 to 39 s each on one H200.", "HSE06 elastic band in our DFT code (261 atoms): 283 s on one H200.", "HSE06 single point with a search for lower states in our DFT code, 3 runs (261 atoms): 60 to 68 s each on one H200.", "HSE06 single point with a search for lower states in our DFT code (259 atoms): 62 s on one H100.", "HISS single point with a search for lower states in our DFT code, 2 runs (261 atoms): 80 to 87 s each on one H100.", "HISS single point with a search for lower states in our DFT code (260 atoms): 1,857 s on 32 vCPUs (Intel Xeon).", "HISS single point with a search for lower states in our DFT code, 2 runs (259 to 261 atoms): 87 to 101 s each on one H200.", "RPBE single point with a search for lower states in our DFT code, 5 runs (259 to 261 atoms): 121 to 159 s each on 32 vCPUs (AMD EPYC).", "r²SCAN+rVV10 single point with a search for lower states in our DFT code, 5 runs (259 to 261 atoms): 150 to 167 s each on 32 vCPUs (AMD EPYC).", "r²SCAN displacements of hydrogen in our DFT code, 3 runs (261 atoms): 542 to 732 s each on 16 vCPUs (AMD EPYC)."]}